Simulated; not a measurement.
{"formula": "V2O3F", "space_group": "Amm2", "property": "band gap", "method": {"name": "HSE06, without phonons or spin–orbit coupling", "program": "dft", "known_error": "In our tests on seven magnetic oxides of Ti or V, HSE06's gap was 0.9 to 2.2 eV wider than the measured one."}, "notes": ["The least direct gap is taken within one spin.", "HSE06's band edges were sought on its k-mesh, at points where the ground state's bands lie at or near their edges, and where its own levels pointed to a narrower gap. So a place that symmetry doesn't fix is usually taken from those bands, and is only rough.", "HSE06 can hold up moments and open a false gap in a compound that is really a metal, as many with one d electron or a mixed valence are.", "Coordinates of k are in the reciprocal axes of the conventional cell.", "The remaining notes are on the crystal's structure and ground state.", "r²SCAN+U can choose the wrong magnetic order, or give one to a crystal that really has none."], "structure": {"cell": {"a": 14.87, "b": 6.286, "c": 6.759}, "sites": [["V", "2a", 0, 0, 0], ["V", "2b", 0.5, 0, 0.4555], ["V", "4c", 0.1004, 0, 0.4505], ["V", "4c", 0.1997, 0, 0.9047], ["V", "4c", 0.3004, 0, 0.4555], ["V", "4c", 0.3999, 0, 0.9079], ["O", "2a", 0, 0, 0.2557], ["O", "4c", 0.2008, 0, 0.647], ["O", "4c", 0.4002, 0, 0.648], ["O", "4e", 0.5, 0.194, 0.9498], ["O", "8f", 0.0998, 0.1937, 0.9515], ["O", "8f", 0.2996, 0.194, 0.9492], ["F", "2a", 0, 0, 0.6481], ["F", "4c", 0.1994, 0, 0.252], ["F", "4c", 0.3999, 0, 0.2508]], "relaxed_in": "r²SCAN+U (U = 1 eV on V)", "starting_structure": "a calculated one from the Materials Project"}, "values": {"band_gap_eV": 2.0, "gap_type": "indirect", "valence_top_at": "zone-boundary point k = (0.5, 0, 1)", "conduction_bottom_at": "near k = (0, 0.54, 0)", "least_direct_gap_eV": 2.05, "least_direct_gap_at": "zone-boundary point k = (0.5, 0.5, 0.5)", "sizes_of_the_largest_moments_within_atomic_spheres_μB": {"V": 1.5}}, "ground_state": {"method": "r²SCAN+U", "program": "dft", "energy_above_hull_meV_per_atom": 3, "band_gap_eV": 0.59, "magnetic_order": "ferromagnetic"}, "notes_on_the_results": {"notes": ["Both edges belong to the majority spin."]}, "run_times": {"this_property": ["HSE06 single point with band energies (30 atoms, 30 k-points, bands at 10 k-points, spin-polarised): 3.0 min on 16 vCPUs (Intel Xeon)."]}}